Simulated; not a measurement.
{"formula": "LaPdAuAl2", "space_group": "P4/nmm", "property": "Mössbauer parameters", "of": {"nucleus": "197Au"}, "method": {"name": "r²SCAN", "program": "dft", "known_error": "Those of linear gold(I) were 11 to 38% too small, and those of square-planar gold(III) up to 1.9 mm/s off, most of all where the measured one is near zero."}, "notes": ["Spin–orbit coupling is left out, which can move the gradients at and beside Au. In our tests it moved some heavy elements' by next to nothing, and Bi's in Bi₂Se₃ by over half.", "The line was fitted to shifts from −1.47 to +2.45 mm/s, so one outside that range may be further off."], "values": {"sites": {"Au": {"isomer_shift_mm_per_s": null, "quadrupole_splitting_mm_per_s": 0.64, "Vzz_1e21_V_per_m2": 6.03, "asymmetry": 0, "Vzz_axis": "along c (towards a neighbouring Al)"}}}, "structure": {"origin_choice": 2, "cell": {"a": 4.426, "c": 10.33}, "sites": [["La", "2c", 0.25, 0.25, 0.2475], ["Pd", "2a", 0.75, 0.25, 0], ["Au", "2c", 0.25, 0.25, 0.6349], ["Al", "2b", 0.75, 0.25, 0.5], ["Al", "2c", 0.25, 0.25, 0.8843]], "relaxed_in": "r²SCAN", "starting_structure": "a calculated one from the Open Quantum Materials Database"}, "ground_state": {"method": "r²SCAN", "program": "dft", "energy_above_hull_meV_per_atom": 0, "magnetic_order": "none"}, "notes_on_the_results": {"notes": ["The parameters are for atoms at rest. Velocities are for the γ ray of 77.3 keV. The splitting has the sign of eQVzz, for the ground level's tabulated quadrupole moment Q of +547 mb (Stone, IAEA, INDC(NDS)-0833, 2021).", "At Au the isomer shift comes out as +5.43 mm/s.", "By Löwdin's projections in the DFT code, Au's d orbitals hold 9.52 electrons, and dxy + dx²−y² − (dxz + dyz)/2 − dz² is −0.01, with z along the axis of Vzz. These counts move charge from anions to cations, so they compare only between sites with like neighbours, and to about 0.03 electron. A positive imbalance makes Vzz more positive, but uneven p orbitals, which aren't counted, often outweigh it.", "The isomer shift is against a source in Pt, from the density at the nucleus by a straight line that is fitted to the measured shifts of 12 sites. It misses those by nearly a fifth of their range, so the shift isn't given as a value."]}, "run_times": {"this_property": ["r²SCAN single point with electric field gradients (10 atoms, 1,960 k-points): 2.5 min on 4 vCPUs (Intel Xeon).", "r²SCAN single point with electric field gradients on a coarser k-mesh as a check (10 atoms, 968 k-points): 27 s on 4 vCPUs (Intel Xeon).", "r²SCAN single point (10 atoms, 432 k-points): 26 s on 4 vCPUs (AMD EPYC).", "Together these used 13 vCPU-minutes."]}}